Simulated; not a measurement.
{"formula": "Cu3SbSe4", "space_group": "I-42m", "property": "relaxed structure and ground state", "method": {"name": "PBE", "program": "dft", "in_general": "The crystal is relaxed with density functional theory in a plane-wave PAW code, using PBE, a GGA functional, with spin. DFT starts from a learned potential's guess (PET-MAD or PET-OMat) where that lies near the starting structure, and from the starting structure too where the guess goes far. A few collinear magnetic orders are tried wherever a moment survives, and the relaxation keeps the starting symmetry unless such an order lowers it. All this is at 0 K, for perfectly ordered crystals, without zero-point energy, spin–orbit coupling, a Hubbard U or long-range dispersion forces."}, "structure": {"cell": {"a": 5.73, "c": 11.398}, "sites": [["Cu", "2a", 0, 0, 0], ["Cu", "4d", 0, 0.5, 0.25], ["Sb", "2b", 0, 0, 0.5], ["Se", "8i", 0.2318, 0.2318, 0.1345]], "relaxed_in": "PBE", "starting_structure": "a measured one from the Crystallography Open Database", "before_relaxation": {"space_group": "I-42m", "cell": {"a": 5.661, "c": 11.28}, "sites": [["Cu", "2a", 0, 0, 0], ["Cu", "4d", 0, 0.5, 0.25], ["Sb", "2b", 0, 0, 0.5], ["Se", "8i", 0.2421, 0.2421, 0.1313]]}}, "values": {"volume_Å3_per_atom": 23.39, "density_g_per_cm3": 5.58, "formation_energy_eV_per_atom": -0.181, "band_gap_eV": 0.0, "magnetic_order": "none"}, "measured": ["Measured at an unlisted temperature: a = 5.661 Å and c = 11.280 Å (Zeitschrift für Kristallographie 209, 685, 1994; COD 8104120). The relaxed volume is 3.5% larger. In the measured cell, the relaxed fractional coordinates put every atom within 0.09 Å of its measured place."], "notes_on_the_results": {"notes": ["Relaxed Cu₃SbSe₄: space group I-42m, 8 atoms in the primitive cell, 23.39 Å³ per atom, 5.58 g/cm³", "Neighbours: Cu1 has 4 Se at 2.42 Å [CuSe₄ tetrahedron, angles 102 to 114°]. Cu2 has 4 Se at 2.42 Å [CuSe₄ tetrahedron, angles 107 to 114°]. Sb has 4 Se at 2.66 Å [SbSe₄ tetrahedron]. Se has 3 Cu at 2.42 Å and 1 Sb at 2.66 Å.", "Formation energy: −0.181 eV per atom, from fcc Cu (space group Fm-3m), rhombohedral Sb (space group R-3m) and trigonal Se (space group P3_121).", "Magnetism: no moments. No lower state came from starting with parallel spins.", "Band gap (PBE): none, so it is a metal. The density of states at the Fermi level, averaged over about 0.1 eV, is 0.36 per eV per atom."]}, "run_times": {"this_calculation": ["PBE single point, 5 runs (8 atoms): from 9 s (200 k-points, light settings) to 54 s (200 k-points, spin-polarised, light settings) on 4 vCPUs (Intel Xeon), summing to 2.2 min.", "PBE relaxation (8 atoms, 200 k-points, 5 steps): 62 s on 4 vCPUs (Intel Xeon).", "PBE single point with band energies (8 atoms, 245 k-points, bands at 105 k-points): 46 s on 4 vCPUs (Intel Xeon).", "Together these used 16 vCPU-minutes."]}}